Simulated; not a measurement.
{"formula": "C6H22Cl4N2Sn", "space_group": "P-1", "property": "Mössbauer parameters", "of": {"nucleus": "119Sn"}, "method": {"name": "r²SCAN+rVV10", "program": "dft", "known_error": "In our tests its isomer shifts missed 27 measured ones by 0.12 mm/s on average, and its splittings were typically a quarter off, and too large for tin(II)."}, "notes": ["The parameters are for atoms at rest. Velocities are for the γ ray of 23.87 keV. The splitting has the sign of eQVzz, for the excited level's tabulated quadrupole moment Q of −132 mb (Stone, IAEA, INDC(NDS)-0833, 2021).", "The isomer shift is against CaSnO₃ or SnO₂, from the density at the nucleus by a straight line that is fitted to the measured shifts of 27 sites. How well it ranks similar crystals hasn't been tested.", "Spin–orbit coupling is left out, which can move the gradients at and beside Sn. In our tests it moved some heavy elements' by next to nothing, and Bi's in Bi₂Se₃ by over half.", "The remaining notes are on the crystal's structure and ground state.", "In a crystal of molecules, the gap in r²SCAN+rVV10 was typically 35 to 45% narrower than by G₀W₀ in our tests."], "values": {"sites": {"Sn": {"isomer_shift_mm_per_s": 1.62, "quadrupole_splitting_mm_per_s": 4.55, "Vzz_1e21_V_per_m2": -54.8, "asymmetry": 0.03, "Vzz_axis": "towards a neighbouring C"}}}, "structure": {"cell": {"a": 6.559, "b": 7.226, "c": 8.123, "alpha": 108.54, "beta": 98.49, "gamma": 93.7}, "sites": [["N", "2i", 0.2427, 0.6505, 0.2988], ["H", "2i", 0.0637, 0.731, 0.5003], ["H", "2i", 0.1202, 0.5585, 0.2089], ["H", "2i", 0.1979, 0.5216, 0.4902], ["H", "2i", 0.2013, 0.2808, 0.9135], ["H", "2i", 0.2186, 0.0443, 0.7602], ["H", "2i", 0.2417, 0.7875, 0.2836], ["H", "2i", 0.338, 0.7618, 0.5739], ["H", "2i", 0.3833, 0.1276, 0.9724], ["H", "2i", 0.4359, 0.4255, 0.2683], ["H", "2i", 0.4325, 0.3297, 0.6423], ["H", "2i", 0.4569, 0.5709, 0.1289], ["Sn", "1a", 0, 0, 0], ["C", "2i", 0.2077, 0.6677, 0.479], ["C", "2i", 0.2312, 0.1303, 0.8989], ["C", "2i", 0.4407, 0.5732, 0.2606], ["Cl", "2i", 0.1552, 0.6646, 0.8915], ["Cl", "2i", 0.2469, 0.0914, 0.3097]], "relaxed_in": "r²SCAN+rVV10", "starting_structure": "a measured one from the Crystallography Open Database"}, "ground_state": {"method": "r²SCAN+rVV10", "program": "dft", "energy_above_hull_meV_per_atom": 75, "magnetic_order": "none"}, "notes_on_the_results": {"notes": ["By Löwdin's projections, Sn's valence shell holds 1.15 s and 1.68 p electrons, of which the p orbital along the axis of Vzz holds 0.69 electrons, and the two across it 0.50 each on average. These counts move charge from anions to cations, so they compare only between sites with like neighbours, and to about 0.03 electron. In our tests an imbalance of under 0.2 electron followed the gradient poorly. In a few test crystals an s electron was worth about +3.6 mm/s of shift, and a p electron −0.4.", "The remaining notes are on the crystal's structure and ground state.", "Its volume ends 6% smaller than in the measured structure from which it began. The calculation leaves out thermal and zero-point expansion."]}, "run_times": {"this_property": ["r²SCAN+rVV10 single point with electric field gradients (35 atoms, 120 k-points): 13 s on 16 vCPUs (AMD EPYC).", "r²SCAN+rVV10 single point (35 atoms, 120 k-points): 21 s on 16 vCPUs (AMD EPYC).", "Together these used 9.1 vCPU-minutes."]}}